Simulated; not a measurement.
{"formula": "AgCuS", "space_group": "Pnma", "property": "band gap under pressure", "method": {"name": "r²SCAN, from cells of slightly less and more volume with the shape and atoms relaxed, at 0 K", "program": "dft", "known_error": "In our tests of r²SCAN on nine mostly stiff crystals without moments, the gap's dE/d ln V was on average 1.0 eV from the measured one and its dE/dP 7 meV per GPa, though a soft crystal's error per GPa can be many times that."}, "notes": ["The remaining notes are on the crystal's structure and ground state.", "A measured crystal that otherwise matches it is reported with a distortion to a lower symmetry, which the calculated one lacks.", "r²SCAN puts Cu's and Ag's filled d levels too high, so such a compound's gap is typically 0.6 to 1.1 eV too narrow, and can close."], "structure": {"cell": {"a": 8.156, "b": 3.98, "c": 6.577}, "sites": [["Ag", "4c", 0.0127, 0.25, 0.1787], ["Cu", "4c", 0.24, 0.25, 0.8015], ["S", "4c", 0.2268, 0.25, 0.4519]], "relaxed_in": "r²SCAN", "starting_structure": "a measured one from the Crystallography Open Database"}, "values": {"gap_slope_with_pressure_meV_per_GPa": 32.7, "gap_slope_with_log_volume_eV": -1.34, "least_direct_gap_slope_with_log_volume_eV": -1.34, "hydrostatic_bulk_modulus_GPa": 40.9}, "ground_state": {"method": "r²SCAN", "program": "dft", "energy_above_hull_meV_per_atom": 17, "band_gap_eV": 0.65, "magnetic_order": "none"}, "notes_on_the_results": {"notes": ["With 2% less and more volume (steps of 0.02 in ln V), and the shape and atoms relaxed, the pressure changes by +0.89 and −0.74 GPa, which is a bulk modulus of 40.9 GPa. Each 1% of volume changes a by 0.69%, b by 0.07% and c by 0.24%.", "The r²SCAN gap changes by +27 meV when squeezed and by −27 meV when stretched, so dE/d ln V is −1.34 eV and dE/dP is 32.7 meV per GPa.", "The gap stays direct, so the least direct gap has nearly the same slope.", "The remaining notes are on the crystal's structure and ground state.", "The crystal's relaxation began in space group Pmc2_1 with 12 atoms in the primitive cell, and ended within 0.03 Å of the higher symmetry of space group Pnma."]}, "run_times": {"this_property": ["r²SCAN relaxation in a fixed cell, 8 runs (12 atoms, 200 k-points): from 10 s (1 step) to 19 s (5 steps) on 16 vCPUs (AMD EPYC), summing to 1.9 min.", "r²SCAN single point with band energies, 3 runs (12 atoms, 108 k-points): from 17 s (bands at 42 k-points) to 19 s (bands at 54 k-points) on 4 vCPUs (AMD EPYC), summing to 55 s.", "Together these used 34 vCPU-minutes."]}}